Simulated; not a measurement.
{"formula": "Ba3Pt7Au2", "space_group": "R-3m", "property": "orbital make-up of the electronic states", "method": {"name": "r²SCAN, with Löwdin's projections of the states", "program": "our DFT code", "known_error": "In our tests on 61 crystals, our DFT code and VASP agreed within 0.05 eV on a centre and 1 point on a share nine times in ten, but another choice of orbitals often changes a share by 10 to 60% of itself, and typically moves a centre by 0.1 eV, or by 0.3 for an early metal's d and 0.7 for a metal's p."}, "notes": ["Our DFT code projects the states on free atoms' orbitals, made orthogonal by Löwdin's method, and our own script averages over energy, so counts and shares are approximate.", "A shell's centre is the mean energy of the middle 80% of its filled states, over all its element's atoms, and its marks are the means around their 10% and 90% points. Its count includes its share of the bonds, so a formally empty shell has one too.", "Energies are from the Fermi level, and states are counted down to −12 eV, or −17 for Ba 5p. A shell may have gaps between its marks, so its centre is a mean and needn't be a level. Weight in a distant band can pull a mark far out, and the centre too.", "Densities of states are of both spins, and are converged to about 5%, except beside narrow peaks and in dips. Those at the Fermi level are averaged over about 0.1 eV, so beside a steep edge they take in its tail.", "The rest of the states lies in shells that aren't named, such as most elements' outer s, or in no orbital, as between the atoms. Most metals' empty p shells aren't projected on, so their neighbours' counts and shares take in part of that weight.", "The empty d shell of Ba is projected on for the shares, and not for the counts.", "The d shell of Ba is wide enough to take in part of the neighbours' states, so its weight at the Fermi level can be too high.", "These states are calculated without spin–orbit coupling, which would split Au 5d, Ba 5p and Pt 5d."], "values": {"filled_shells": {"Ba 5p": {"electrons_per_atom": 6.0, "centre_eV": -13.26, "lower_mark_eV": -13.8, "upper_mark_eV": -11.6}, "Pt 5d": {"electrons_per_atom": 9.2, "centre_eV": -2.82, "lower_mark_eV": -4.9, "upper_mark_eV": -1.1}, "Au 5d": {"electrons_per_atom": 9.7, "centre_eV": -4.45, "lower_mark_eV": -5.8, "upper_mark_eV": -2.2}}, "states_at_the_fermi_level_per_eV_per_atom": 0.51, "mean_states_per_eV_per_atom_in_ranges_from_the_fermi_level": {"−1.5 to 0 eV": 0.72, "−0.3 to 0 eV": 0.51, "0 to 0.3 eV": 0.41, "0 to 1.5 eV": 0.37}, "shares_at_the_fermi_level_percent": {"Pt 5d": 68, "Ba 5d": 9, "Au 5d": 4, "the rest": 19}, "states_at_the_fermi_level_per_eV_per_atom_of_its_element": {"Ba 5d": 0.18, "Pt 5d": 0.6, "Au 5d": 0.13}}, "structure": {"cell": {"a": 5.635, "c": 27.243}, "sites": [["Ba", "3a", 0, 0, 0], ["Ba", "6c", 0, 0, 0.1405], ["Pt", "3b", 0, 0, 0.5], ["Pt", "18h", 0.1667, 0.8333, 0.4166], ["Au", "6c", 0, 0, 0.3324]], "relaxed_in": "r²SCAN", "starting_structure": "a calculated one from the Alexandria database"}, "ground_state": {"method": "r²SCAN", "program": "our DFT code", "energy_above_hull_meV_per_atom": 0, "magnetic_order": "none"}, "notes_on_the_results": {"notes": ["Within 1.5 eV of the Fermi level the density of states, per eV and atom and averaged over about 0.1 eV, is highest (1.45) at −1.30 eV. Within 1.5 eV of the Fermi level it is lowest (0.30) at −0.60 eV."]}, "run_times": {"this_property": ["Our DFT code, r²SCAN single point with density of states, 2 runs (12 atoms, 8×8×8 k-mesh, 14×14×14 k-mesh for the density of states): 56 to 58 s each on 16 vCPUs (AMD EPYC).", "Of these, the runs added for the analysis of the shells (methods run: r²SCAN) used 15 vCPU-minutes.", "Of these, the runs added for the analysis of the Fermi level (methods run: r²SCAN) used 15 vCPU-minutes.", "A calculation may also rest on runs that weren't added for it."]}}